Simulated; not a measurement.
{"formula": "CaCo2GeN", "space_group": "Cmcm", "property": "electric field gradients and quadrupole couplings", "method": {"name": "r²SCAN", "program": "dft", "known_error": "In our tests on 74 crystals, none a known magnet or with a U, 83 quadrupole couplings lay typically 10% from the measured ones, but small ones can be far off, and in four salts with nearly degenerate d orbitals Fe's Mössbauer splittings were mostly 1.6 to 3 times too large."}, "notes": ["The gradients are for atoms at rest. Vzz is the tensor's principal value of largest size. A coupling is the size of eQVzz/h, for the isotope's tabulated quadrupole moment Q (Stone, IAEA, INDC(NDS)-0833, 2021).", "The gradients are those of the magnetic state, whose order, uneven filling of the orbitals or slight distortion can give a site a gradient or an asymmetry that the structure's symmetry forbids. Where it makes a site's atoms differ, the largest is given. An NQR line leaves out the hyperfine field of that order, which would split it.", "The remaining notes are on the crystal's structure and ground state.", "r²SCAN can give a metal moments that are too large, or that the real one lacks, and can choose the wrong order."], "caution": "Some of these results are doubtful; see the notes after them.", "structure": {"cell": {"a": 3.701, "b": 10.757, "c": 6.786}, "sites": [["Ca", "4c", 0, 0.4541, 0.25], ["Co", "8f", 0, 0.1582, 0.0548], ["Ge", "4c", 0, 0.7304, 0.25], ["N", "4a", 0, 0, 0]], "relaxed_in": "r²SCAN", "starting_structure": "a calculated one from the Alexandria database"}, "values": {"sites": {"Ca": {"Vzz_1e21_V_per_m2": -1.29, "asymmetry": 0.68, "isotope": "43Ca", "quadrupole_coupling_size_MHz": 1.27, "highest_NQR_line_MHz": 0.259}, "Co": {"Vzz_1e21_V_per_m2": 5.67, "asymmetry": 0.27, "Vzz_axis": "along b", "isotope": "59Co", "quadrupole_coupling_size_MHz": 57.6, "highest_NQR_line_MHz": 12.2}, "Ge": {"Vzz_1e21_V_per_m2": 5.46, "asymmetry": 0.13, "isotope": "73Ge", "quadrupole_coupling_size_MHz": 25.9, "highest_NQR_line_MHz": 4.31}, "N": {"Vzz_1e21_V_per_m2": 2.34, "asymmetry": 0.84, "isotope": "14N", "quadrupole_coupling_size_MHz": 1.15, "highest_NQR_line_MHz": 1.11}}}, "ground_state": {"method": "r²SCAN", "program": "dft", "energy_above_hull_meV_per_atom": 0, "magnetic_order": "antiferromagnetic"}, "notes_on_the_results": {"notes": ["By Löwdin's projections, Co's d orbitals hold 7.78 electrons, and dxy + dx²−y² − (dxz + dyz)/2 − dz² is +0.49, with z along the axis of Vzz. These counts move charge from anions to cations, so they compare only between sites with like neighbours, and to about 0.03 electron. A positive imbalance makes Vzz more positive, but uneven p orbitals, which aren't counted, often outweigh it.", "At Ca, Ge and N, a coarser mesh of k-points may change the gradient by up to a quarter, or by 0.04 × 10²¹ V/m² where it is small.", "Where the asymmetry is near 1, Vzz's sign and axis say little."]}, "run_times": {"this_property": ["r²SCAN single point with electric field gradients, 2 runs (20 atoms, spin-polarised): 78 s (336 k-points) and 2.2 min (720 k-points) on 16 vCPUs (AMD EPYC).", "r²SCAN single point (20 atoms, 400 k-points, spin-polarised): 1.7 min on 16 vCPUs (AMD EPYC).", "Together these used 83 vCPU-minutes."]}}